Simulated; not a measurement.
{"formula": "Ca2VO4Cl", "space_group": "Pbcm", "property": "elastic stiffness", "method": {"name": "r²SCAN, from the stresses under strains of about 1% with the atoms relaxed, at 0 K", "program": "dft", "known_error": "In our tests of r²SCAN on semiconductors and insulators without moments, the bulk modulus was typically 6% from the measured one (167 crystals), and the shear modulus 4%, mostly too high (57)."}, "notes": ["The constants are the independent ones, in Voigt's notation, with x along a and y in the plane of a and b.", "The first three moduli are a polycrystal's, as Hill's means of Reuss's and Voigt's bounds, and they give the sound speeds and the Debye temperature. The hydrostatic bulk modulus is a single crystal's, in the limit of zero pressure. The minimum conductivity is Cahill's estimate of what vibrations alone would carry in the same solid fully disordered, at high temperature, and isn't the crystal's.", "An elastically stable crystal can still have unstable vibrations.", "The remaining notes are on the crystal's structure and ground state.", "In our tests on thirteen oxides of pentavalent V, the gap in r²SCAN was from 13% narrower than the measured one to 30% wider, and more often wider."], "values": {"bulk_modulus_GPa": 64.4, "shear_modulus_GPa": 36.9, "young_modulus_GPa": 92.9, "poisson_ratio": 0.26, "elastically_stable": true, "elastic_constants_GPa": {"C11": 105, "C12": 39.3, "C13": 20.1, "C22": 153, "C23": 44.1, "C33": 129, "C44": 37.9, "C55": 23.3, "C66": 35.7}, "density_g_per_cm3": 3.09, "hydrostatic_bulk_modulus_GPa": 62.8, "bulk_modulus_bounds_GPa": [62.8, 66.0], "shear_modulus_bounds_GPa": [35.5, 38.3], "universal_anisotropy_index": 0.45, "bulk_over_shear_modulus": 1.75, "young_moduli_along_x_y_z_GPa": [94.4, 127, 116], "linear_compressibilities_along_x_y_z_per_TPa": [7.3, 3.06, 5.56], "longitudinal_sound_speed_km_per_s": 6.06, "transverse_sound_speed_km_per_s": 3.45, "mean_sound_speed_km_per_s": 3.84, "debye_temperature_K": 458, "minimum_lattice_thermal_conductivity_W_per_m_K": 1.2}, "measured": ["Measured: density 3.06 g/cm³ (spodiosite type, orthorhombic, directly measured density).", "Measured: density 3.07 g/cm³ (spodiosite type, orthorhombic, X-ray)."], "structure": {"cell": {"a": 6.291, "b": 7.13, "c": 11.036}, "sites": [["Ca", "4c", 0.1207, 0.25, 0], ["Ca", "4d", 0.3603, 0.528, 0.25], ["V", "4c", 0.6258, 0.25, 0], ["O", "8e", 0.2107, 0.5651, 0.0286], ["O", "8e", 0.464, 0.231, 0.624], ["Cl", "4d", 0.0146, 0.808, 0.25]], "relaxed_in": "r²SCAN", "starting_structure": "a measured one from the Crystallography Open Database"}, "ground_state": {"method": "r²SCAN", "program": "dft", "energy_above_hull_meV_per_atom": 0, "magnetic_order": "none"}, "run_times": {"this_property": ["r²SCAN relaxation in a fixed cell for the elastic constants, 7 runs (32 atoms, 36 k-points): from 16 s (4 steps) to 24 s (5 steps) on 16 vCPUs (AMD EPYC), summing to 2.6 min."]}}